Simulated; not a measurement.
{"formula": "Mg2C3", "space_group": "Pnnm", "property": "point defect", "of": {"defect": "P on C's site", "site": ["C", "4g", 0.207, 0.8827, 0]}, "method": {"name": "r²SCAN supercell at one k-point, searched from several starting structures in PBEsol, corrected for its size, and set against HSE06's band edges", "program": "VASP 6.6.1, with our DFT code for the band edges and the permittivity, and pydefect 0.10.1 for the correction", "known_error": "Twenty donors' levels were 0.15 eV from measured ones on average, but the seven deeper than 0.1 eV were 0.4 off and the worst 1.4; formation energies were 0.5 eV off for Schottky and Frenkel pairs, nearly all in halides, and a like calculation of neutral oxygen vacancies was 0.8 eV off."}, "notes": ["Charges from +1 to −1 were calculated, in a supercell of 80 atoms whose images lie 10.5 Å apart. There, at one mean-value k-point, away from Γ, VASP relaxed eleven defect structures with PBEsol, and then, with r²SCAN, the best at each charge that the defect held. A relaxation stops, often at its first step in the second functional, once it is predicted to gain under 4 meV more in the first or 8 meV in the second, and that gain is counted. One that runs out of steps may have up to 50 meV left. The size correction (after Kumagai and Oba) uses a static permittivity of 6.7 to 14.2 by axis. Of two sites it is on the one that is lowest at a charge of +1, by 1.94 eV in PBEsol. Its other charges were started only there, and on another site its levels may differ.", "The remaining notes are on the crystal's structure and ground state.", "The gap in r²SCAN is typically 20 to 30% too narrow, by our tests."], "caution": "Some of these results are doubtful; see the notes after them.", "values": {"host_band_gap_eV": 2.42, "stable_charges": [1, 0], "further_charges_may_be_stable": true, "transition_levels": [{"charges": "+1/0", "above_valence_band_eV": null, "below_conduction_band_eV": null}], "formation_energy_with_fermi_level_at_valence_band_top_eV": {"+1": 1.4, "0": null, "-1": 5.29}, "formation_energy_with_fermi_level_in_mid_gap_eV": 2.61, "growth_for_these_energies": {"favours_the_defect": "most", "chemical_potentials_from_elements_at_0_K_eV": {"P": -2.06, "C": 0.0}, "in_equilibrium_with": ["the phases into which the crystal would decompose, in its place", "elemental C", "elemental Mg", "solid Mg₃P₂ from the Materials Project"]}, "unpaired_electrons": {"+1": 0, "0": 1}}, "structure": {"cell": {"a": 5.264, "b": 6.401, "c": 3.718}, "sites": [["Mg", "4g", 0.3917, 0.2089, 0], ["C", "2a", 0, 0, 0], ["C", "4g", 0.207, 0.8827, 0]], "relaxed_in": "r²SCAN", "starting_structure": "a calculated one from the Materials Project"}, "ground_state": {"method": "r²SCAN", "program": "our DFT code", "energy_above_hull_meV_per_atom": 59, "magnetic_order": "none"}, "notes_on_the_results": {"notes": ["Aligned by the mean electrostatic potential, HSE06's valence-band top lies 0.37 eV below r²SCAN's, and its conduction-band bottom 0.07 eV above r²SCAN's, whose gap is 1.98 eV with the supercell's settings. Unless it is said below, a deep level stays put while those edges move, so its depth changes by that edge's shift.", "It isn't known whether the defect can turn negative.", "At a charge of +1, it has 1 C at 1.70 Å, where C had 1 C at 1.32 Å. At a charge of 0 the defect has the localised electron. 28% of its orbital is on one C, with 25% on another C and 17% on one P nearby. The first C's bond to C, of 1.26 Å, lengthens by 0.04 Å, and its 4 bonds to Mg, of 2.15 to 2.50 Å, change by between −0.23 and +0.01 Å. The C moves 0.22 Å relative to those neighbours.", "At a charge of −1 it or the atoms near it can rearrange, but the best such structure that was found misses being stable by 0.07 eV where it comes nearest: it has 1 C at 1.92 Å, where C had 1 C at 1.32 Å, and one C atom has moved 0.7 Å away from the defect's site.", "These energies put the crystal 59 meV per atom above its competing phases of other formulas, so it is taken as level with them, which narrows the chemical potentials' range or fixes them.", "The following capture's numbers are only for information, and aren't settled, since the energy of one of its two charges isn't. At a charge of 0 the defect can capture a hole from the valence-band top, which frees 1.40 eV. The atoms then move, by 1.8 amu^½ Å in mass-weighted distance, and give 1.09 eV to phonons, so the emission peaks at 0.31 eV. Of that relaxation, 0.17 eV is the correction for the cell's size, mostly for the ions' polarisation beyond it. The motion and its forces are only those within the cell. By the forces that set off that motion, the phonons' mean energy is 69 meV, and so the Huang–Rhys factor is 16. That makes the band 0.65 eV wide at half its height in the cold, and 0.69 eV at 300 K. The two states' parabolas cross 0.02 eV up, which is the classical barrier to capture without light. Any error in HSE06's gap passes into these energies.", "At a charge of 0 the electron is loosely trapped. In our tests such ones came out up to 1.1 eV deeper than in HSE06, so that charge's energy and levels aren't settled.", "These numbers aren't settled, and are only for information. With the Fermi level at the valence-band top, the formation energy came out at 2.80 eV at a charge of 0. A localised carrier's energy is from an orbital of the distorted cell without it, and moves with its band edge from r²SCAN to HSE06. Counted from the valence-band top, the runs put the level (+1/0) at 1.40 eV.", "No growth is in equilibrium with so unstable a crystal. Its own atoms' chemical potentials are on average 0.06 eV higher than those that are used, and one element's may be many times that, which would shift the formation energies, but not the levels. The supercell's shape and volume were held, and the strain around this P reaches its images, so the formation energies may be too high or too low.", "Only the nearest neighbours are listed, so longer bonds may be left out. HSE06 often makes so wide a gap too narrow, by a few tenths of an eV or, in the widest, by over 2 eV, so levels may lie further from one edge or both than is given, and one just inside the true gap may be missed. The edges' error also passes into the formation energies of charged states, and of those with a shallow or localised carrier."]}, "run_times": {"this_property": ["Our DFT code, r²SCAN single point (10 atoms, 72 k-points): 3 s on 4 vCPUs (AMD EPYC 9R45).", "Our DFT code, HSE06 single point with band energies (10 atoms, 90 k-points, bands at 3 k-points): 19 s on 16 vCPUs (AMD EPYC).", "Our DFT code, r²SCAN single point with band energies (10 atoms, 192 k-points, bands at 4 k-points): 8 s on 4 vCPUs (Intel Xeon Platinum 8259CL).", "Our DFT code, r²SCAN DFPT Γ-point phonons, permittivity and Born charges with their ground state (10 atoms, 120 k-points, further k-points of its own for the field's response): 36 s on 4 vCPUs (AMD EPYC).", "pydefect, finite-size charge corrections, 16 runs: 2 to 4 s each on 4 vCPUs (AMD EPYC), summing to 40 s.", "Its runs, timed or not, include those on the perfect crystal, and any on an element, but not those behind its hull of competing phases."]}}